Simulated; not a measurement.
{"formula": "Ca2AlGe2", "space_group": "P4/mbm", "property": "plasma frequency and Fermi velocity", "method": {"name": "r²SCAN", "program": "The DFT code and BoltzTraP2 26.3.1", "known_error": "In our tests on 28 metals, its plasma frequencies missed the measured ones by 13% in the median and were mostly too high, most of all in the magnets Fe and FeSn, at 1.7 and 2.6 times the measured."}, "notes": ["BoltzTraP2 interpolated the bands from 588 irreducible k-points. The sums over the Fermi surface are at 300 K, without spin–orbit coupling. The plasma frequency is Drude's, unscreened. All electrons are taken to have one mean free path λ, which isn't calculated. Correlations that make electrons heavier are left out."], "values": {"plasma_frequency_eV": 3.61, "rms_fermi_velocity_1e5_m_per_s": 5.2, "resistivity_times_mean_free_path_1e-16_ohm_m2": 21.5, "lowest_plasma_frequency_eV": 3.23, "highest_plasma_frequency_eV": 3.78, "resistivity_times_mean_free_path_along_best_axis_1e-16_ohm_m2": 20.5, "resistivity_times_mean_free_path_along_worst_axis_1e-16_ohm_m2": 22.0}, "structure": {"cell": {"a": 6.985, "c": 4.573}, "sites": [["Ca", "4g", 0.174, 0.674, 0], ["Al", "2b", 0, 0, 0.5], ["Ge", "4h", 0.3717, 0.8717, 0.5]], "relaxed_in": "r²SCAN", "starting_structure": "a calculated one from the Alexandria database"}, "ground_state": {"method": "r²SCAN", "program": "dft", "energy_above_hull_meV_per_atom": 80, "magnetic_order": "none"}, "notes_on_the_results": {"notes": ["The plasma frequency is 3.78 eV in the ab plane and 3.23 along c, with a root mean square of 3.61. On their own k-mesh, these sums have 0.41 states per eV and atom at the Fermi level.", "The resistivity times λ is 22.0 × 10⁻¹⁶ Ω m² in the ab plane and 20.5 along c, with a harmonic mean of 21.5.", "The remaining notes are on the crystal's structure and ground state.", "Another structure of this formula, one from Alexandria in space group C2/m, lies 30 meV per atom below the crystal."]}, "run_times": {"this_property": ["r²SCAN single point with band energies (10 atoms, 192 k-points, bands at 45 k-points): 17 s on 4 vCPUs (Intel Xeon).", "r²SCAN single point with band energies, 6 runs (10 atoms, 192 k-points): from 8 s (bands at 250 k-points) to 30 s (bands at 320 k-points) on 16 vCPUs, summing to 91 s.", "BoltzTraP2, band interpolation and Boltzmann transport, 4 runs (10 atoms, 5 bands): from 4 s (45 irreducible k-points) to 8 s (588 irreducible k-points) on 4 vCPUs (AMD EPYC), summing to 24 s.", "Together these used 27 vCPU-minutes."]}}